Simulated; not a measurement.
{"formula": "Ba2FeWO6", "space_group": "Immm", "property": "magnetic ground state among collinear orders", "method": {"name": "r²SCAN+U (U = 2.5 eV on Fe and 3 eV on W)", "program": "dft", "known_error": "On oxides and halides with a U in our tests, it told rightly whether a magnet has a net moment or is an antiferromagnet in 158 of 184, missed measured ordered moments by 0.3 μB on average, and gave an order to 10 of 11 that really have none."}, "notes": ["The moments are spins alone, and a site's is that within a sphere whose radius is about 0.4 of its atom's shortest bond.", "The values with spin–orbit coupling rest on a further run, with no atom moved and the spins started along c. All the others leave it out.", "In our tests on oxides, the gap in r²SCAN with a U missed measured ones by 0.5 eV on average, and was about as often too wide as too narrow.", "With a U, an order of the d orbitals can distort a crystal far more than it really does."], "caution": "Some of these results are doubtful; see the notes after them.", "structure": {"cell": {"a": 5.702, "b": 5.781, "c": 8.249}, "sites": [["Ba", "4i", 0, 0, 0.2481], ["Fe", "2b", 0, 0.5, 0.5], ["W", "2d", 0.5, 0, 0.5], ["O", "4j", 0.5, 0, 0.2664], ["O", "8n", 0.2391, 0.2638, 0]], "relaxed_in": "r²SCAN+U (U = 2.5 eV on Fe and 3 eV on W)", "starting_structure": "a measured one from the Crystallography Open Database"}, "values": {"magnetic_order": "antiferromagnetic", "kind_of_order_is_decided_in_this_method": true, "net_moment_μB_per_formula_unit": 0.0, "site_moments_μB": {"Fe": [3.51, -3.51]}, "with_spin_orbit": {"sizes_of_spin_moments_μB": {"Fe": 3.5}}, "without_it_on_the_same_k_points": {"sizes_of_spin_moments_μB": {"Fe": 3.51}}, "list_of_orders": [{"order": "the ground state's order (spins opposed in all of the Fe–Fe pairs at 5.70 Å and 2/5 at 5.79 Å)", "energy_meV_per_magnetic_atom": -6.4}, {"order": "spins opposed in none of the Fe–Fe pairs at 5.70 Å and 3/5 at 5.79 Å", "energy_meV_per_magnetic_atom": -6.3}, {"order": "spins opposed in all of the Fe–Fe pairs at 5.70 Å and 3/5 at 5.79 Å", "energy_meV_per_magnetic_atom": -1.6}, {"order": "parallel spins", "energy_meV_per_magnetic_atom": 0}]}, "ground_state": {"method": "r²SCAN+U", "program": "dft", "energy_above_hull_meV_per_atom": 0}, "notes_on_the_results": {"notes": ["By their coarse meshes of k-points, the list's energies can be several meV off.", "The crystal's structure is within 0.1 Å of space group Fm-3m.", "The crystal's relaxation began in space group Fm-3m with 10 atoms in the primitive cell, and didn't keep that symmetry.", "The lowest calculated mixture of competing phases rests on the fitted energy of Fe, with which that metal's compounds are usually off by 0.1 eV for each of its atoms, and seldom by over 0.3. Alloys and other metal-rich compounds of Fe are left out in r²SCAN+U, and one of them might lower the mixture.", "Spins are opposed in all of the Fe–Fe pairs at 5.70 Å and in 2/5 at 5.79 Å. The spins form alternating (1 0 −1) layers, 4.7 Å apart. In the usual cubic axes of the undistorted crystal, they are (111) layers.", "This is the lowest state found from six collinear starts. The list's distances and energies, per Fe, are from rougher runs with fewer k-points, on the structure relaxed from parallel spins. With the two compared states relaxed and with the full k-points, this state lies 6.5 meV per Fe below parallel spins. The list leaves out further states, from +1.2 up.", "The electrons with a U may settle in several states, and this is the lowest that a search found in this cell. The orbitals with a U have less symmetry than the starting structure, and the atoms were free to follow. A run that starts from free atoms' orbitals, with high parallel spins, ends instead in a metal. Before DFT's relaxation, which may have begun from a structure that a learned potential had relaxed, that lies 64 meV per atom above the lowest state that a search of the orbitals finds."]}}